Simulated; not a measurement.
{"formula": "Sr2Cu(AsO4)2", "space_group": "C2/m", "property": "Bader charges", "method": {"name": "r²SCAN+U (U = 3 eV on Cu), with Bader's analysis of the density", "program": "our DFT code", "known_error": "In our tests on over 100 crystals, our DFT code's and VASP's mean charges of an element differed by 0.01 e in the median, and by about 0.3 e at most, in perchlorates, where our DFT code's match a calculation with all the electrons."}, "notes": ["A Bader charge is not an oxidation state: in a salt it's usually smaller, and in an alloy it also counts how the atoms share the space.", "Our own script averages the atoms' charges, and gives any maximum of the density on a bond between two like atoms of a non-metal or metalloid to those atoms.", "The remaining notes are on the crystal's structure and ground state.", "In our tests on ten oxides and oxychlorides of divalent Cu, the gap in r²SCAN with a U missed measured ones by 0.4 eV on average, and was from 1.0 too narrow to 0.4 too wide.", "r²SCAN+U can choose the wrong magnetic order, or give one to a crystal that really has none."], "values": {"mean_charges_e": {"Sr": 1.69, "Cu": 1.24, "As": 2.78, "O": -1.27}, "mean_basin_volumes_Å3": {"Sr": 17.5, "Cu": 13.6, "As": 7.7, "O": 16.3}}, "structure": {"cell": {"a": 11.82, "b": 5.257, "c": 6.8, "beta": 108.74}, "sites": [["Sr", "4i", 0.3314, 0, 0.276], ["Cu", "2a", 0, 0, 0], ["As", "4i", 0.3553, 0, 0.787], ["O", "4i", 0.2139, 0, 0.6262], ["O", "4i", 0.4519, 0, 0.6556], ["O", "8j", 0.1297, 0.244, 0.0508]], "relaxed_in": "r²SCAN+U (U = 3 eV on Cu)", "starting_structure": "a calculated one, made by putting other elements into a structure from the Materials Project or the Crystallography Open Database and relaxing it with the learned potential PET-OMat"}, "ground_state": {"method": "r²SCAN+U", "program": "our DFT code", "energy_above_hull_meV_per_atom": 9, "magnetic_order": "antiferromagnetic"}, "notes_on_the_results": {"notes": ["The basins leave out 3% of the cell, where the density is under 0.001 electrons per bohr³."]}, "run_times": {"this_property": ["Our DFT code, r²SCAN+U single point with Bader charges (26 atoms, 120 k-points, spin-polarised): 57 s on 16 vCPUs (AMD EPYC)."]}}